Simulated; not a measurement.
{"formula": "Rh6GaAl5", "space_group": "Cmmm", "property": "surface energy and work function", "of": {"face": "(0 2 1)", "termination": "half a plane of Ga, with Rh at 0.36 Å beneath it as cut"}, "method": {"name": "r²SCAN on a slab", "program": "dft", "known_error": "In our r²SCAN tests, work functions were 0.2 eV too low on average and up to 0.7 (37 faces of 16 crystals), and five elements' mean surface energies within 21% of measurement; compounds' are untested."}, "notes": ["The surface stress is rough: in our test on one face of a metal, it went from 0.8 to 1.9 N/m with the mesh and the thickness.", "The cut leaves half of one plane on each side, and a face that ends in a whole plane can have very different values.", "The cut breaks 27.3 Rh–Al (2.58 to 2.59 Å), 19.1 Rh–Rh (2.97 to 2.99 Å), 10.9 Al–Al (2.98 Å), 10.9 Rh–Ga (2.58 to 2.59 Å) and 8.2 Ga–Al (2.98 to 2.99 Å) bonds per nm², for the two new faces together.", "The slab is bare and stoichiometric. A learned potential (PET-OMat) chose its cut and starting positions, from which r²SCAN relaxed it. A reconstruction may have been missed, and no other thickness was tried."], "structure": {"cell": {"a": 4.219, "b": 12.656, "c": 5.957}, "sites": [["Rh", "4k", 0, 0, 0.2506], ["Rh", "8n", 0, 0.3331, 0.2504], ["Ga", "2b", 0.5, 0, 0], ["Al", "2c", 0.5, 0, 0.5], ["Al", "4i", 0, 0.1676, 0], ["Al", "4j", 0, 0.1669, 0.5]], "relaxed_in": "r²SCAN", "starting_structure": "a calculated one from the Alexandria database", "slab": {"atoms": 72, "thickness_A": 13.0, "surface_cell": {"a": 8.44, "b": 8.94, "gamma": 103.6}}}, "values": {"surface_energy_J_per_m2": 2.23, "work_function_eV": 4.55, "tensile_surface_stress_averaged_over_directions_N_per_m": 2.0, "outer_atoms_move_out_from_slab_middle_A": {"Ga": -0.16}}, "ground_state": {"method": "r²SCAN", "program": "dft", "energy_above_hull_meV_per_atom": 1, "magnetic_order": "none"}, "notes_on_the_results": {"notes": ["Another cut of this face gives 2.25 J/m², as the mean of its two sides.", "Another cut of this face gives 2.24 J/m², as the mean of its two sides."]}, "run_times": {"this_property": ["The learned potential PET-OMat, first guess at the structure, which DFT may not use (12 atoms): 11 s on 4 vCPUs (AMD EPYC).", "The learned potential PET-OMat, screening and relaxations of candidate slabs, 3 runs (at most 112 atoms): from 51 s (1 face) to 2.7 min (14 faces) on 16 vCPUs, summing to 4.7 min.", "r²SCAN relaxation in a fixed cell, 5 runs (cell with vacuum): from 38 s (24 atoms, 63 k-points, 4 steps) to 3.8 min (72 atoms, 25 k-points, 5 steps) on 16 vCPUs, summing to 9.6 min.", "r²SCAN single point, 9 runs: from 30 s (12 atoms, 1,430 k-points) to 12 min (72 atoms, 49 k-points, cell with vacuum) on 16 vCPUs, summing to 22 min.", "Together these used 9.7 vCPU-hours.", "These runs were for 5 cuts of its faces together."]}}